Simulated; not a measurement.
{"formula": "K2AgAlAs2", "space_group": "Ibam", "property": "relaxed structure and formation energy", "method": {"name": "r²SCAN+rVV10", "program": "dft"}, "notes": ["A learned potential took the relaxation's first steps, and DFT finished it. No distortion of lower symmetry was looked for, except any that an order of spins or orbitals brings, so the crystal may be unstable against one.", "The hull is built from a list of measured and predicted phases of these elements, in the same method. Most of those were relaxed by a learned potential and then loosely by DFT, which in a few left the potential's cell as it was.", "In our tests the cohesive energies of 22 transition metals missed by 0.4 eV per atom on average, and a compound carries its elements' errors in proportion.", "The formation energy is relative to bcc K, fcc Ag, fcc Al and grey As.", "Our list of phases has no other structure of this formula, so none was compared.", "The gap in r²SCAN+rVV10 is typically 20 to 30% too narrow, by our tests."], "values": {"formation_energy_eV_per_atom": -0.575, "energy_above_hull_meV_per_atom": 6, "cohesive_energy_eV_per_atom": 3.06, "band_gap_eV": 1.17, "gap_is_direct": false, "least_direct_gap_eV": 1.19, "density_g_per_cm3": 4.07, "volume_Å3_per_atom": 24.68, "magnetic_order": "none", "dimensions_of_bonding": 3, "is_polar": false, "nearest_neighbours_Å": {"Al–As": 2.52, "Ag–As": 2.8, "K–As": 3.29}, "neighbours": {"K": "5 As at 3.29 to 3.51 Å and 2 Ag at 3.38 Å [1 more As at 4.19 Å]", "Ag": "4 As at 2.80 Å, 2 Ag at 3.10 Å, 2 Al at 3.11 Å and 4 K at 3.38 Å [AgAs₄ tetrahedron, angles 100 to 116°]", "Al": "4 As at 2.52 Å, 2 Al at 3.10 Å and 2 Ag at 3.11 Å [AlAs₄ tetrahedron, angles 104 to 117°]", "As": "2 Al at 2.52 Å (76° apart), 2 Ag at 2.80 Å and 5 K at 3.29 to 3.51 Å"}, "shortest_distances_of_other_pairs_Å": {"K–Al": 3.56, "K–K": 3.88}, "lowest_mixture_of_other_formulas": [{"formula": "K3Al2As3", "space_group": "P2_1/m", "share_of_atoms": 0.667, "formation_energy_eV_per_atom": -0.722, "structure_is_from": "the Materials Project"}, {"formula": "K3Ag3As2", "space_group": "R-3m", "share_of_atoms": 0.133, "formation_energy_eV_per_atom": -0.422, "structure_is_from": "the Materials Project"}, {"formula": "Ag", "share_of_atoms": 0.117}, {"formula": "K2As3", "space_group": "Fmmm", "share_of_atoms": 0.083, "formation_energy_eV_per_atom": -0.531, "structure_is_by_analogy": true}], "energy_above_that_mixture_meV_per_atom": 6}, "structure": {"cell": {"a": 6.224, "b": 15.352, "c": 6.2}, "sites": [["K", "8j", 0.218, 0.1743, 0], ["Ag", "4a", 0, 0, 0.25], ["Al", "4b", 0.5, 0, 0.25], ["As", "8j", 0.2115, 0.4027, 0]], "relaxed_in": "r²SCAN+rVV10", "before_relaxation": {"source": "a calculated one, made by putting other elements into a structure from the Materials Project or the Crystallography Open Database and relaxing it with the learned potential PET-OMat", "space_group": "Ibam", "cell": {"a": 6.348, "b": 15.691, "c": 6.285}, "sites": [["K", "8j", 0.2201, 0.1727, 0], ["Ag", "4a", 0, 0, 0.25], ["Al", "4b", 0.5, 0, 0.25], ["As", "8j", 0.2106, 0.4039, 0]]}}, "notes_on_the_results": {"notes": ["Through its 4 As, Ag shares edges with 2 Ag and 2 Al, and corners with 4 Al. Through its 4 As, Al shares edges with 2 Ag and 2 Al, and corners with 4 Ag. That count leaves out K.", "No moments survive from a start with parallel spins.", "The band gap is indirect, from the zone-boundary point k = (0, 1, 0) to Γ. The least direct gap lies at Γ. Here k is in the reciprocal axes of the conventional cell."], "on_the_method": {"known_error": "On compounds with a large volume per atom in our tests, it missed measured formation enthalpies by 0.06 eV per atom and volumes by 1.7% on average. Its competing phases and elements may have used any of our builds. Put on one zero, their energies agreed within 0.13 meV per atom in nine of ten, but about one magnetic run in fifty ended in another state."}}, "run_times": {"relaxation_and_ground_state": ["The learned potential PET-MAD, first guess at the structure, which DFT may not use (12 atoms): 12 s on 4 vCPUs (AMD EPYC).", "r²SCAN+rVV10 single point, 2 runs (12 atoms): 19 s (32 k-points, spin-polarised) and 22 s (147 k-points) on 4 vCPUs (Intel Xeon).", "r²SCAN+rVV10 relaxation (12 atoms, 32 k-points, 5 steps): 20 s on 4 vCPUs (Intel Xeon).", "r²SCAN+rVV10 single point with band energies (12 atoms, 32 k-points, bands at 61 k-points): 14 s on 16 vCPUs (Intel Xeon).", "r²SCAN+rVV10 single point with band energies (12 atoms, 32 k-points, bands at 8 k-points): 8 s on 4 vCPUs (Intel Xeon).", "Together these used 9.1 vCPU-minutes."]}}